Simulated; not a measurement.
{"formula": "V2Rh3Pt3", "space_group": "Pm", "property": "Bader charges", "method": {"name": "r²SCAN, with Bader's analysis of the density", "program": "our DFT code", "known_error": "In our tests on over 100 crystals, our DFT code's and VASP's mean charges of an element differed by 0.01 e in the median, and by about 0.3 e at most, in perchlorates, where our DFT code's match a calculation with all the electrons."}, "notes": ["Sites are numbered by element in the order of the structure's list, and are given only where an element's atoms differ by 0.05 e or more.", "A Bader charge is not an oxidation state: in a salt it's usually smaller, and in an alloy it also counts how the atoms share the space.", "Our own script averages the atoms' charges, and gives any maximum of the density on a bond between two like atoms of a non-metal or metalloid to those atoms.", "Electrons between the atoms, as in an electride, count as an atom's unless the density has a maximum there.", "The values leave out spin–orbit coupling."], "caution": "The crystal's structure or ground state is in some doubt; see the notes after the results.", "structure": {"cell": {"a": 5.438, "b": 4.348, "c": 5.46, "beta": 119.63}, "sites": [["V", "1a", 0, 0, 0], ["V", "1b", 0.3322, 0.5, 0.6805], ["Rh", "1a", 0.0037, 0, 0.5118], ["Rh", "1a", 0.5004, 0, 1.0032], ["Rh", "1b", 0.8395, 0.5, 0.6785], ["Pt", "1a", 0.502, 0, 0.5132], ["Pt", "1b", 0.3309, 0.5, 0.1728], ["Pt", "1b", 0.8374, 0.5, 0.1767]], "relaxed_in": "r²SCAN", "starting_structure": "a calculated one from the Open Quantum Materials Database"}, "values": {"mean_charges_e": {"V": 1.37, "Rh": -0.25, "Pt": -0.66}, "charges_of_unlike_sites_e": {"Rh1": -0.29, "Rh2": -0.24, "Rh3": -0.23, "Pt1": -0.69, "Pt2": -0.61, "Pt3": -0.68}, "mean_basin_volumes_Å3": {"V": 9.0, "Rh": 14.6, "Pt": 16.8}}, "ground_state": {"method": "r²SCAN", "program": "our DFT code", "energy_above_hull_meV_per_atom": 1, "magnetic_order": "ferrimagnetic", "kind_of_order_is_decided_in_this_method": false}, "notes_on_the_results": {"notes": ["The remaining notes are on the crystal's structure and ground state.", "DFT often gives a metal weak moments that the real one lacks, so this one's may not be real."]}, "run_times": {"this_property": ["Our DFT code, r²SCAN single point with Bader charges (8 atoms, 900 k-points, spin-polarised): 2.6 min on 16 vCPUs (AMD EPYC)."]}}